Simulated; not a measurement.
{"formula": "Ba2InAl", "space_group": "Imm2", "property": "optical response and colour of a metal", "method": {"name": "r²SCAN", "program": "dft", "known_error": "In our tests on 21 metals, its reflectance near 633 nm missed the measured one by 4 percentage points in the median, but by 19 to 28 in copper, TiN and AuAl₂, and in an earlier test by 38 in VN."}, "notes": ["The spectrum is that of independent particles, without local fields or spin–orbit coupling. The free electrons' damping isn't calculated, but taken as 0.1 eV. The transitions between bands are smeared by 0.1 eV, and their lifetimes, which would smooth peaks and dips, are left out.", "A reflectance is a flat surface's at normal incidence, and the colour is that of its mirror reflection in daylight. They and ε are means over polarisations. The film is free-standing and has that mean ε, and the sunlight is AM1.5G. The sphere is far smaller than the wavelength, and a value for a range is a mean over photon energy. The dip is the lowest clear local minimum from 390 to 750 nm, and its place is only rough.", "The lowest plasmon is taken as the first energy at which ε₁ rises through zero with an ε₂ under 2, or under 5 if that zero is sharp. The strongest peak of energy loss can lie far higher. Over 8 eV ε₁ often grazes zero, so the plasmon can be many eV wide, and another zero could have counted. Its energy hasn't been tested against measurement."], "structure": {"cell": {"a": 4.539, "b": 5.838, "c": 10.716}, "sites": [["Ba", "2a", 0, 0, 0], ["Ba", "2b", 0, 0.5, 0.1849], ["In", "2a", 0, 0, 0.4107], ["Al", "2b", 0, 0.5, 0.7707]], "relaxed_in": "r²SCAN", "starting_structure": "a calculated one from the Alexandria database"}, "values": {"unscreened_plasma_energy_of_free_electrons_eV": 3.18, "least_unscreened_plasma_energy_over_polarisations_eV": 2.25, "polarisation_of_plasmon_and_onset": "along a", "lowest_plasmon_eV": 9.45, "interband_onset_eV": null, "reflectance_percent": {"450 nm": 45, "550 nm": 48, "633 nm": 48, "650 nm": 48}, "permittivity_at_633_nm": {"ε1": 4.3, "ε2": 15}, "dip_in_reflectance": {"wavelength_nm": 480, "reflectance_percent": 44}, "interband_ε2": {"0.5 eV": 21, "0.75 eV": 17, "1 eV": 15, "1.25 eV": 14, "1.5 eV": 15, "2 eV": 15, "3 eV": 14, "5 eV": 3.4}, "colour_CIELAB": {"L*": 75, "a*": 1, "b*": 3, "C*": 3}, "sunlight_absorbed_by_an_opaque_piece_percent": 52, "daylight_through_a_10_nm_film_percent": 31, "width_of_hyperbolic_range_eV": 0.0, "absorption_of_a_small_sphere_in_water_um2_per_um3": {"400 to 700 nm": 17, "700 to 1350 nm": 6.8}, "mean_interband_ε2_from_800_to_2500_nm": 16}, "ground_state": {"method": "r²SCAN", "program": "dft", "energy_above_hull_meV_per_atom": 69, "magnetic_order": "none"}, "notes_on_the_results": {"notes": ["The free electrons' plasma energy is 3.18 eV (3.9 along a, 2.3 along b and 3.1 along c). The plasmon is given for light polarised along a, where the crystal conducts best. That polarisation's ε₁ first rises through zero at 1.07 eV, but with an ε₂ of 17 that is too damped to count as a plasmon. The lowest zero that is sharp, or has little loss, is the plasmon at 9.45 eV.", "For light polarised along a, the ε₂ of the transitions between bands is already over 1 at 0.3 eV, the lowest energy that is looked at, so no onset is given. A clear window, in which it stays under 1 just above the plasmon, is looked for only where the plasmon lies under 5 eV.", "At 633 nm, by axis, ε is −4.2 + 16i along a, 14 + 13i along b and 3.5 + 16i along c. Depending on the polarisation, it reflects 56% along a, 43% along b and 47% along c, a contrast of 13 points.", "The absorption of a small sphere of it in water has no strong, clear peak between 0.5 and 5 eV, but rises to 156 μm² per μm³ by 5 eV. The sphere's plasmon needs ε₁ near −3.5 and a small ε₂.", "From 1.69 eV to 2.50 eV, ε₁ is negative for one polarisation and positive for another, and that is the widest of several such stretches. But to count as hyperbolic it has to be larger in size than ε₂ in both, and no such range is 0.05 eV wide. Within that stretch it comes nearest at 2.24 eV, where ε is −4.3 + 11i along a, 9.4 + 15i along b and 1.4 + 15i along c."]}, "run_times": {"this_property": ["r²SCAN single point with independent-particle optics (4 atoms, 432 k-points, 68 bands, k·p interpolation between the k-points): 62 s on 4 vCPUs (Intel Xeon)."]}}